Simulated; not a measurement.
{"formula": "Rb2NaYF6", "space_group": "Fm-3m", "property": "phonon spectrum", "method": {"name": "harmonic phonons by finite displacements in r²SCAN", "program": "Our DFT code for the forces and phonopy 4.13 for the interpolation, with our own scripts for the force constants and sums", "known_error": "In our tests of r²SCAN, 11 of 136 crystals with a measured structure had an imaginary mode, and in 7 crystals whose lowest mode was at 20i to 73i cm⁻¹, VASP's lay within 9 cm⁻¹ of it."}, "notes": ["The force constants are from frozen waves at 8 distinct wavevectors, on a superlattice that is at least 24 Å across.", "The LO–TO splitting is from Born charges and ε∞ found by perturbation theory in our DFT code with r²SCAN.", "The zone's boundary is listed only where a wave doubles the cell.", "The dispersion's lines are in the reciprocal axes of the conventional cell, and run from Γ up to the wave that doubles the primitive cell. At ζ = 0 the longitudinal modes have their shift for that direction.", "A negative frequency is an imaginary one.", "The remaining notes are on the crystal's structure and ground state.", "The gap of a halide in r²SCAN is typically 25 to 35% too narrow, by our tests."], "caution": "Some of these results are doubtful; see the notes after them.", "values": {"has_imaginary_modes": true, "most_imaginary_frequency_cm-1": -42, "most_imaginary_at": "Γ", "highest_frequency_cm-1": 500, "optical_frequencies_at_gamma_cm-1": [-42, -42, -42, 66, 66, 66, 72, 72, 72, 101, 101, 101, 171, 171, 171, 199, 199, 199, 243, 243, 243, 400, 400, 427, 427, 427, 500], "frequencies_at_zone_boundary_cm-1": {"X": [-36, 52, 52, 56, 57, 57, 74, 74, 93, 101, 101, 106, 114, 122, 122, 157, 157, 161, 161, 173, 223, 253, 253, 283, 400, 428, 428, 439, 449, 490], "L": [49, 49, 52, 62, 62, 64, 66, 66, 73, 75, 75, 76, 119, 130, 130, 175, 175, 181, 181, 189, 225, 229, 229, 259, 412, 412, 415, 415, 493, 498]}, "dispersion_cm-1": {"(ζ, 0, 0)": {"ζ = 0": [-42, -42, -42, 0, 0, 0, 66, 66, 66, 72, 72, 101, 101, 101, 105, 171, 171, 199, 199, 199, 222, 243, 243, 252, 400, 400, 427, 427, 492, 500], "ζ = 1/2": [-40, 36, 36, 51, 51, 61, 65, 65, 69, 73, 73, 108, 109, 109, 122, 167, 167, 183, 183, 196, 211, 249, 249, 258, 400, 413, 428, 428, 479, 498], "ζ = 1": [-36, 52, 52, 56, 57, 57, 74, 74, 93, 101, 101, 106, 114, 122, 122, 157, 157, 161, 161, 173, 223, 253, 253, 283, 400, 428, 428, 439, 449, 490]}, "(ζ, ζ, 0)": {"ζ = 0": [-42, -42, -42, 0, 0, 0, 66, 66, 66, 72, 72, 101, 101, 101, 105, 171, 171, 199, 199, 199, 222, 243, 243, 252, 400, 400, 427, 427, 492, 500], "ζ = 1/2": [43, 48, 51, 57, 61, 62, 65, 66, 71, 75, 79, 101, 112, 114, 130, 163, 177, 179, 182, 197, 206, 229, 255, 261, 407, 412, 415, 430, 483, 496], "ζ = 1": [-36, 52, 52, 56, 57, 57, 74, 74, 93, 101, 101, 106, 114, 122, 122, 157, 157, 161, 161, 173, 223, 253, 253, 283, 400, 428, 428, 439, 449, 490]}, "(ζ, ζ, ζ)": {"ζ = 0": [-42, -42, -42, 0, 0, 0, 66, 66, 66, 72, 72, 101, 101, 101, 105, 171, 171, 199, 199, 199, 222, 243, 243, 252, 400, 400, 427, 427, 492, 500], "ζ = 1/4": [-12, 27, 27, 38, 38, 59, 64, 64, 64, 75, 75, 93, 106, 113, 113, 175, 175, 190, 190, 198, 223, 237, 237, 255, 404, 404, 423, 423, 492, 499], "ζ = 1/2": [49, 49, 52, 62, 62, 64, 66, 66, 73, 75, 75, 76, 119, 130, 130, 175, 175, 181, 181, 189, 225, 229, 229, 259, 412, 412, 415, 415, 493, 498]}}, "density_of_states": {"bin_width_cm-1": 40, "percent_of_modes": [3, 28, 13, 5, 15, 6, 8, 0, 0, 0, 13, 2, 5], "percent_imaginary": 1.4}, "mean_frequency_cm-1": null, "zero_point_energy_meV_per_atom": null, "vibrational_entropy_J_per_K_mol_atoms": null, "isochoric_heat_capacity_J_per_K_mol_atoms": null}, "structure": {"cell": {"a": 8.829}, "sites": [["Rb", "8c", 0.25, 0.25, 0.25], ["Na", "4a", 0, 0, 0], ["Y", "4b", 0.5, 0.5, 0.5], ["F", "24e", 0.2554, 0, 0]], "relaxed_in": "r²SCAN", "starting_structure": "a measured one from the Crystallography Open Database"}, "ground_state": {"method": "r²SCAN", "program": "our DFT code", "energy_above_hull_meV_per_atom": 3, "magnetic_order": "none"}, "notes_on_the_results": {"notes": ["There are imaginary modes at 4 of the 8 wavevectors that were calculated. The lowest calculated mode is 42i cm⁻¹ at Γ. It has 100% of its kinetic energy on F. F moves furthest. So the crystal would distort at 0 K, unless zero-point motion prevents it. Heat can make such a structure stable, which harmonic phonons can't show.", "The optical frequencies at Γ are without the shift of the longitudinal modes, which takes none above the highest.", "The sums over the modes don't count as values, since they need every mode to be real. With every imaginary mode, which is 1.4% of all, taken as a real one of the same size, the sums over the zone give a mean frequency of 187 cm⁻¹, a zero-point energy of 34.8 meV per atom, and at 298 K an entropy of 36.3 and a heat capacity of 22.7 J/(K·mol of atoms). The lowest gap in the spectrum runs from 130 to 156 cm⁻¹."]}, "run_times": {"this_property": ["Our DFT code, r²SCAN single point, 13 runs: from 10 s (10 atoms, 4×4×4 k-mesh) to 27 s (20 atoms, 32 k-points) on 4 vCPUs (AMD EPYC), summing to 4.5 min.", "Our DFT code, r²SCAN single point, 25 runs (40 atoms, 16 k-points): 12 to 30 s each on 16 vCPUs (AMD EPYC), summing to 7.4 min.", "Our DFT code, r²SCAN DFPT permittivity and Born charges with their ground state (10 atoms, 4×4×4 k-mesh, further k-points of its own for the field's response): 15 s on 4 vCPUs (Intel Xeon Platinum 8488C).", "phonopy, phonon spectrum and thermal properties from given force constants (10 atoms): 3 s on 4 vCPUs (AMD EPYC).", "phonopy, phonon density of states from given force constants (10 atoms): 4 s on 4 vCPUs (AMD EPYC).", "phonopy, phonon dispersion from given force constants (10 atoms): 2 s on 4 vCPUs (AMD EPYC).", "Together these used 2.3 vCPU-hours."]}}